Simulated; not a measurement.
{"formula": "NaIn2F7", "space_group": "Cmmm", "property": "orbital make-up of the electronic states", "method": {"name": "r²SCAN, with Löwdin's projections of the states", "program": "our DFT code", "known_error": "In our tests on 61 crystals, our DFT code and VASP agreed within 0.05 eV on a centre and 1 point on a share nine times in ten, but another choice of orbitals often changes a share by 10 to 60% of itself, and typically moves a centre by 0.1 eV, or by 0.3 for an early metal's d and 0.7 for a metal's p."}, "notes": ["Our DFT code projects the states on free atoms' orbitals, made orthogonal by Löwdin's method, and our own script averages over energy, so counts and shares are approximate.", "A shell's centre is the mean energy of the middle 80% of its filled states, over all its element's atoms, and its marks are the means around their 10% and 90% points. Its count includes its share of the bonds, so a formally empty shell has one too.", "What a shell has below the lowest energy that is counted, as in the 2s bands of N, O and F, is left out, so its count can be short.", "Energies are from the valence-band top, and states are counted down to −12 eV, or −17 for In 5s. A shell may have gaps between its marks, so its centre is a mean and needn't be a level. Weight in a distant band can pull a mark far out, and the centre too.", "The shares of the highest filled and the lowest empty state are means over any states that are degenerate with them. Those within 0.3 eV can differ, since a flatter band nearby can outweigh that state.", "These states are calculated without spin–orbit coupling, which would split In 5p.", "The remaining notes are on the crystal's structure and ground state.", "The gap of a halide in r²SCAN is typically 25 to 35% too narrow, by our tests."], "caution": "Some of these results are doubtful; see the notes after them.", "values": {"filled_shells": {"In 5s": {"electrons_per_atom": 0.4, "centre_eV": -4.49, "lower_mark_eV": -5.3, "upper_mark_eV": -2.6}, "In 5p": {"electrons_per_atom": 0.5, "centre_eV": -2.72, "lower_mark_eV": -4.1, "upper_mark_eV": -1.6}, "F 2p": {"electrons_per_atom": 5.7, "centre_eV": -1.59, "lower_mark_eV": -3.7, "upper_mark_eV": -0.5}}, "shares_within_0.3_eV_of_the_valence_band_top_percent": {"F 2p": 98, "the rest": 2}, "shares_within_0.3_eV_of_the_conduction_band_bottom_percent": {"In 5s": 50, "F 2p": 7, "In 5p": 2, "the rest": 40}, "shares_of_the_highest_filled_state_percent": {"F 2p": 99, "the rest": 1}, "shares_of_the_lowest_empty_state_percent": {"In 5s": 51, "F 2p": 5, "the rest": 44}}, "structure": {"cell": {"a": 6.686, "b": 10.628, "c": 4.113}, "sites": [["Na", "2a", 0, 0, 0], ["In", "4j", 0, 0.3044, 0.5], ["F", "2c", 0.5, 0, 0.5], ["F", "4i", 0, 0.2868, 0], ["F", "8q", 0.1886, 0.1394, 0.5]], "relaxed_in": "r²SCAN", "starting_structure": "a calculated one from the Alexandria database"}, "ground_state": {"method": "r²SCAN", "program": "our DFT code", "energy_above_hull_meV_per_atom": 51, "magnetic_order": "none"}, "notes_on_the_results": {"notes": ["The rest of the states lies in shells that aren't named, such as most elements' outer s, or in no orbital, as between the atoms. At the conduction-band bottom it is so large that the named shells are a poor description. Most metals' empty p shells aren't projected on, so their neighbours' counts and shares take in part of that weight."]}, "run_times": {"this_property": ["Our DFT code, r²SCAN single point with density of states (10 atoms, 150 k-points, 1,400-point k-mesh for the density of states): 16 s on 16 vCPUs (Intel Xeon)."]}}